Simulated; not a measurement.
{"formula": "TiIrPdAl", "space_group": "I-4m2", "property": "orbital make-up of the electronic states", "method": {"name": "r²SCAN, with Löwdin's projections of the states", "program": "our DFT code", "known_error": "In our tests on 61 crystals, our DFT code and VASP agreed within 0.05 eV on a centre and 1 point on a share nine times in ten, but another choice of orbitals often changes a share by 10 to 60% of itself, and typically moves a centre by 0.1 eV, or by 0.3 for an early metal's d and 0.7 for a metal's p."}, "notes": ["Our DFT code projects the states on free atoms' orbitals, made orthogonal by Löwdin's method, and our own script averages over energy, so counts and shares are approximate.", "A shell's centre is the mean energy of the middle 80% of its filled states, over all its element's atoms, and its marks are the means around their 10% and 90% points. Its count includes its share of the bonds, so a formally empty shell has one too.", "Energies are from the Fermi level, and states are counted down to −12 eV, or −17 for Ti 3d and Al 3p. A shell may have gaps between its marks, so its centre is a mean and needn't be a level. Weight in a distant band can pull a mark far out, and the centre too.", "Densities of states are of both spins, and are converged to about 5%, except beside narrow peaks and in dips. Those at the Fermi level are averaged over about 0.1 eV, so beside a steep edge they take in its tail.", "The rest of the states lies in shells that aren't named, such as most elements' outer s, or in no orbital, as between the atoms. Most metals' empty p shells aren't projected on, so their neighbours' counts and shares take in part of that weight.", "These states are calculated without spin–orbit coupling, which would split Ir 5d."], "structure": {"cell": {"a": 4.042, "c": 7.1}, "sites": [["Ti", "2a", 0, 0, 0], ["Ir", "2c", 0, 0.5, 0.25], ["Pd", "2d", 0, 0.5, 0.75], ["Al", "2b", 0, 0, 0.5]], "relaxed_in": "r²SCAN", "starting_structure": "a calculated one from the Alexandria database"}, "values": {"filled_shells": {"Ti 3d": {"electrons_per_atom": 2.8, "centre_eV": -2.8, "lower_mark_eV": -5.8, "upper_mark_eV": -0.4}, "Ir 5d": {"electrons_per_atom": 8.1, "centre_eV": -3.47, "lower_mark_eV": -5.6, "upper_mark_eV": -1.9}, "Pd 4d": {"electrons_per_atom": 9.2, "centre_eV": -4.33, "lower_mark_eV": -5.9, "upper_mark_eV": -2.4}, "Al 3p": {"electrons_per_atom": 2.4, "centre_eV": -4.02, "lower_mark_eV": -6.8, "upper_mark_eV": -0.9}}, "states_at_the_fermi_level_per_eV_per_atom": 0.29, "mean_states_per_eV_per_atom_in_ranges_from_the_fermi_level": {"−1.5 to 0 eV": 0.37, "−0.3 to 0 eV": 0.39, "0 to 0.3 eV": 0.37, "0 to 1.5 eV": 0.9}, "shares_at_the_fermi_level_percent": {"Ti 3d": 43, "Pd 4d": 19, "Ir 5d": 15, "Al 3p": 12, "the rest": 10}, "states_at_the_fermi_level_per_eV_per_atom_of_its_element": {"Ti 3d": 0.51, "Ir 5d": 0.18, "Pd 4d": 0.22, "Al 3p": 0.14}}, "ground_state": {"method": "r²SCAN", "program": "our DFT code", "energy_above_hull_meV_per_atom": 27, "magnetic_order": "none"}, "notes_on_the_results": {"notes": ["Within 1.5 eV of the Fermi level the density of states, per eV and atom and averaged over about 0.1 eV, is highest (1.76) at +1.25 eV. Within 1.5 eV of the Fermi level it is lowest (0.26) at +0.05 eV."]}, "run_times": {"this_property": ["Our DFT code, r²SCAN single point with density of states (4 atoms, 10×10×10 k-mesh, 19×19×19 k-mesh for the density of states): 40 s on 4 vCPUs (AMD EPYC)."]}}